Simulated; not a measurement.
{"formula": "Ra2UF8", "space_group": "C2/m", "property": "refractive index and optical absorption", "method": {"name": "r²SCAN+U by independent particles, moved to HSE06's gap, without excitons, local fields, phonons or spin–orbit coupling", "program": "dft", "known_error": "We have no test on magnets, and in our tests on 54 other crystals with direct gaps over 1.2 eV, it missed the refractive index measured below the gap by 3% on average."}, "notes": ["In a magnet one shift for all transitions is crude, and those within an ion's own shell, which colour many such crystals, are missing. With uranium, spin–orbit coupling could lower the edge by anything from almost nothing to about 1.2 eV, and no value from this spectrum is corrected for that. If p, d or f levels of uranium form a band edge, spin–orbit coupling mixes them, which can brighten a weak or forbidden transition, though not one that parity forbids, and can shrink the spread between polarisations. r²SCAN+U misplaces the f levels of uranium, so the transitions from or to them are unreliable.", "Spin–orbit coupling, which is left out, splits a partly filled f shell, and may change the gap and this spectrum markedly.", "The onsets share the error of HSE06's gap. We have no test on such magnets, and in our tests on four magnetic dioxides of actinides HSE06 missed the measured gap by 0.3 eV on average.", "Coordinates of k are in the reciprocal axes of the conventional cell.", "The remaining notes are on the crystal's structure and ground state.", "Nearly all the compounds of Ra from which the hull is built are copies of like elements' compounds, so a missing competing phase is likelier than usual.", "The ground state's moments on uranium are the spins alone, without the orbital moments that spin–orbit coupling brings. The real moments on uranium, and their order, may be quite different, or they may vanish.", "In our tests on UO₂, CeO₂ and CeF₃, the gap in r²SCAN+U was about 1 to 3 eV too narrow (against the measured gaps in Chen and Kaltsoyannis, J. Phys. Chem. C 126, 11426, 2022; Lukens et al., Chemical Science, 2023; and Itoh et al., Journal of Luminescence, 2009).", "With spin–orbit coupling a gap in r²SCAN+U is usually too narrow, so it needn't be nearer the real one than the gap without.", "r²SCAN+U can choose the wrong magnetic order, or give one to a crystal that really has none."], "caution": "Some of these results are doubtful; see the notes after them.", "values": {"refractive_index_at_long_wavelengths": 1.6, "electronic_permittivity": 2.57, "refractive_index_at_589_nm": 1.61, "birefringence_at_long_wavelengths": 0.009, "birefringence_at_589_nm": 0.009, "abbe_number": 80, "onset_of_direct_absorption_at_1_per_μm_eV": 4.72, "onset_above_band_gap_eV": 1.11, "onset_of_direct_absorption_at_10_per_μm_eV": 7.12, "direct_absorption_at_589_nm_per_μm": 0, "efficiency_of_an_ideal_solar_cell_0.5_μm_thick_by_direct_absorption_percent": 0.0}, "structure": {"cell": {"a": 15.511, "b": 4.333, "c": 5.827, "beta": 110.91}, "sites": [["Ra", "4i", 0.3255, 0, 0.3206], ["U", "2a", 0, 0, 0], ["F", "4i", 0.0949, 0, 0.3802], ["F", "4i", 0.128, 0, 0.9196], ["F", "4i", 0.2852, 0, 0.7471], ["F", "4i", 0.4902, 0, 0.1997]], "relaxed_in": "r²SCAN+U (U = 1 eV on uranium)", "starting_structure": "a guess, made by putting other elements into another crystal's structure, with its cell estimated from like compounds, by learned potentials and a fit to DFT's volumes"}, "ground_state": {"method": "r²SCAN+U", "program": "dft", "energy_above_hull_meV_per_atom": 0, "magnetic_order": "ferromagnetic", "kind_of_order_is_decided_in_this_method": false}, "notes_on_the_results": {"notes": ["Every transition is moved up by 1.53 eV, which makes the least direct gap 3.62 eV, as in HSE06. That is also its band gap, to within 0.02 eV.", "The transition across r²SCAN+U's least direct gap, at the zone-boundary point k = (1, 0, 0), is forbidden or nearly so: its Kane energy 2|p|²/m is under 0.01 eV. No transition at that point up to 3.0 eV higher has a mean Kane energy of 1 eV.", "Direct absorption that is under 1 per μm, but can still matter in a thick piece, begins at the least direct gap of 3.62 eV.", "Some polarisation reaches 1 per μm at 4.70 eV, but from 4.80 to 6.18 eV none does, and only at 6.21 eV do they all. The first polarisation lies along b and the last along b, 0° apart. In between, the strongest absorption falls back to 0.00 per μm, at 5.44 eV.", "Up to 11 eV, the mean ε₂, smoothed by 0.1 eV, has peaks of 0.73 at 7.2 eV, 0.77 at 8.4 eV and 1.2 at 9.6 eV.", "A weaker band lies below the main absorption, and the onset at 1 per μm may be either's.", "The remaining notes are on the crystal's structure and ground state.", "The magnetic order is undecided, since the lowest states are too close to rank with confidence."]}, "run_times": {"this_property": ["HSE06 single point with band energies, 2 runs (11 atoms, 48 k-points, bands at 5 k-points, spin-polarised): 8.2 min each on 16 vCPUs (Intel Xeon).", "PBEsol+U single point, 2 runs (11 atoms, 15 k-points, spin-polarised): 7 to 10 s each on 4 vCPUs (Intel Xeon).", "PBEsol+U search for the lowest filling of the orbitals (11 atoms, 15 k-points, spin-polarised, light settings): 26 s on 4 vCPUs (Intel Xeon).", "r²SCAN+U single point with independent-particle optics, 2 runs (11 atoms, 200 k-points, spin-polarised): 28 s (1 k-point for the optics, 40 empty bands) and 4.3 min (60 empty bands, k·p interpolation between the k-points) on 16 vCPUs (Intel Xeon).", "Together these used 5.7 vCPU-hours."]}}